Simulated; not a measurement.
{"formula": "Ba2CdUO6", "space_group": "Fm-3m", "property": "Seebeck coefficient against doping and temperature", "of": {"carriers": "holes"}, "method": {"name": "Boltzmann equation at a constant relaxation time, on HSE06's bands with spin–orbit coupling, as our own script fitted them to its levels and r²SCAN's", "program": "The DFT code and BoltzTraP2 26.3.1", "known_error": "In our only tests with gaps over 1 eV in r²SCAN, on three oxides and TiCoSb, whose gaps reach 2.2 eV, it fell short of all 14 measured coefficients, typically by a third."}, "notes": ["BoltzTraP2 interpolated the bands from 48 k-points that symmetry leaves distinct, and misses further points near the edges by about 1 meV.", "Each mass is that of one parabolic band with as many holes and the same conductivity or Seebeck coefficient.", "While one sign of carrier conducts, the coefficient depends on how the relaxation time changes with energy, and not on its length. The second set of values has scattering in proportion to the density of states, which in doped crystals missed measurements by more, nearly always falling short, and sometimes had the wrong sign.", "Doping only moves the Fermi level in the static crystal's bands, which is crude at 10²¹ per cm³. Phonon drag and polarons are left out, and whether the crystal can be so doped or so heated isn't calculated.", "The remaining notes are on the crystal's structure and ground state.", "A real form can lie above another if it is made at high pressure or temperature. DFT can also misrank two forms, as r²SCAN puts rutile above anatase, and hcp Co above bcc.", "Where empty 5f levels set the gap, that in r²SCAN can be far narrower than a hybrid functional's, and we haven't tested it against measurement.", "With spin–orbit coupling a gap in r²SCAN is usually too narrow, so it needn't be nearer the real one than the gap without."], "caution": "Some of these results are doubtful; see the notes after them.", "structure": {"cell": {"a": 8.651}, "sites": [["Ba", "8c", 0.25, 0.25, 0.25], ["Cd", "4a", 0, 0, 0], ["U", "4b", 0.5, 0.5, 0.5], ["O", "24e", 0.2606, 0, 0]], "relaxed_in": "r²SCAN", "starting_structure": "a calculated one from the Materials Project"}, "values": {"net_doping_per_cm3": [1e+18, 1e+19, 1e+20, 1e+21], "seebeck_coefficient_microvolt_per_K": {"300 K": [636, 439, 247, 97], "600 K": [735, 537, 341, 159], "900 K": [780, 582, 384, 191]}, "seebeck_coefficient_with_scattering_by_density_of_states_microvolt_per_K": {"300 K": [574, 377, 188, 45], "600 K": [673, 475, 280, 113], "900 K": [734, 536, 340, 160]}, "conductivity_over_relaxation_time_1e18_per_ohm_m_s": {"300 K": [0.023, 0.23, 2.2, 19], "600 K": [0.02, 0.2, 1.9, 18], "900 K": [0.017, 0.17, 1.7, 16]}, "fermi_level_below_the_valence_band_top_eV": {"300 K": [-0.13, -0.07, 0.0, 0.1], "600 K": [-0.31, -0.2, -0.07, 0.07], "900 K": [-0.53, -0.35, -0.17, 0.04]}, "conductivity_mass_in_electron_masses": {"300 K": [1.2, 1.2, 1.3, 1.4], "600 K": [1.4, 1.4, 1.5, 1.6], "900 K": [1.6, 1.6, 1.7, 1.8]}, "seebeck_mass_in_electron_masses": {"300 K": [3.0, 3.0, 3.1, 3.5], "600 K": [3.3, 3.3, 3.3, 3.3], "900 K": [3.1, 3.1, 3.1, 3.0]}, "highest_power_factor_over_relaxation_time_1e10_W_per_m_K2_s": {"300 K": 19, "600 K": 45, "900 K": 58}, "doping_at_that_power_factor_per_cm3": {"300 K": 7e+20, "600 K": 1e+21, "900 K": 1e+21}, "seebeck_coefficient_at_that_power_factor_microvolt_per_K": {"300 K": 118, "600 K": 159, "900 K": 191}, "gap_of_these_bands_eV": 3.32}, "ground_state": {"method": "r²SCAN", "program": "dft", "energy_above_hull_meV_per_atom": 20, "magnetic_order": "none"}, "notes_on_the_results": {"notes": ["The bands are r²SCAN's, corrected by a fit to HSE06's own levels at 43 k-points. Near the edges the fit misses a point that is left out of it by about 1 meV, on average.", "The bands have a gap of 3.32 eV, against a gap of 1.70 eV in r²SCAN with spin–orbit coupling. HSE06 places f bands only roughly, so these results would be unreliable if the narrow f bands of U lay near a band edge, which this calculation doesn't tell.", "Within 0.3 eV of their top, the valence bands have maxima at L (4 valleys). Valleys with a barrier of under 15 meV between them count as one.", "The highest power factor is sought among the dopings of 10¹⁷ to 10²¹ per cm³ that give the coefficient the carriers' own sign, and leave the Fermi level within 0.5 eV of the gap. At 600 and 900 K it is still rising at one of those limits.", "The remaining notes are on the crystal's structure and ground state.", "The crystal lies 20 meV per atom above another structure of this formula, one from OQMD in space group C2/m."]}, "run_times": {"this_property": ["r²SCAN+SOC single point with band energies, 3 runs (10 atoms, 4×4×4 k-mesh): from 19 s (bands at 4 k-points) to 28 s (bands at 16 k-points) on 4 vCPUs (Intel Xeon), summing to 71 s.", "r²SCAN+SOC single point with band energies (10 atoms, 4×4×4 k-mesh, bands at 71 k-points): 9 s on 16 vCPUs (AMD EPYC).", "Gaussian-process model of a hybrid's correction to the bands, 3 runs: 1 s each on 4 vCPUs (AMD EPYC), summing to 3 s.", "HSE06+SOC single point with band energies, 2 runs (10 atoms, 3×3×3 k-mesh, light settings): 3.2 min (bands at 17 k-points) and 11 min (bands at 22 k-points) on 16 vCPUs.", "BoltzTraP2, band interpolation and Boltzmann transport (10 atoms, 7 bands, 48 irreducible k-points): 7 s on 4 vCPUs (AMD EPYC).", "BoltzTraP2, band interpolation and search for valleys (10 atoms, 7 bands, 48 irreducible k-points): 3 s on 4 vCPUs (AMD EPYC).", "Together these used 3.9 vCPU-hours."]}}